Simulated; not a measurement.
{"material": "amorphous Hf₅₂Al₃₃Si₁₅ oxide", "family": "amorphous high-κ oxides", "design": {"base": "Hf", "second": "Si", "second_percent": 15, "third": "Al", "third_percent": 33, "fourth": null, "fourth_percent": 0, "nitrogen": 0}, "nominal_atomic_percent": {"Al": 11.64, "Hf": 18.34, "O": 64.73, "Si": 5.29}, "method": "The learned potential PET-MAD-S 1.6 cooled 6 melts of about 100 atoms (starting temperature 4100 to 4400 K) at 91 to 97 K/ps, with its pressure corrected to DFT's, to 45% of their starting temperature, and then to 300 K in a few ps. r²SCAN+rVV10 then relaxed each glass's atoms and volume at 0 K. Springs kept the hot anions from pairing. So fast a quench leaves more disorder than a real glass has, and the composition may really crystallise or unmix. VASP then calculated the cells in r²SCAN+rVV10 at one k-point, without spin. A cell counts as relaxed if no force is over 0.15 eV/Å. A learned potential proposes how the ions follow a strain or a field, and directions in which it slides are pinned. That can leave one cell's modulus a fifth too high. The moduli are Voigt's averages, an upper bound. Neighbours are counted within 1.32 times the cation's usual distance to its three nearest anions, and their means are over the cations. The mean bond length averages each kind of bond's median. The formation energy is from the elements' crystals and molecules, whose runs had their own cutoff and k-meshes, with no correction. The electrons' responses are plain r²SCAN's. The spectrum is of independent electrons on a finer mesh, with the empty bands raised by HSE06's shift. Tauc's line is fitted where α is 30,000 to 200,000 per cm, and no gap is given where it ends well below the cells' lowest transitions. The index is at 633 nm, from ε∞ in a finite field, with that spectrum's dispersion.", "check_against_measurements": {"summary": "Against measurements on dense films and bulk glasses of oxides and oxynitrides, this method's mean error, and its root-mean-square error in a change, were: density 1% low and 5% (45 cases); Young's modulus 18% low and 21% (29 cases); index 1% high and 3% (34 cases); dielectric constant κ 3% low and 37% (76 cases); Tauc gap 13% low and 23% (31 cases, and 1 with no value). Over amorphous materials of all sorts, they were 1% high and 2% for 50 bond lengths, and 1% high and 13% for 53 coordination numbers. No formation energy or thermal conductivity was compared.", "properties": {"density": {"bar": "met", "least_change_taken_as_resolved": "12%"}, "Young's modulus": {"bar": "missed, with an error in a change of 21% (23% among films), against a bar of 11% and 64% for predicting no change", "least_change_taken_as_resolved": "26%"}, "refractive index": {"bar": "missed, with an error in a change of 4.1% among films, against a bar of 3.5% and 19% for predicting no change", "least_change_taken_as_resolved": "7%"}, "dielectric constant κ": {"bar": "missed, with an error in a change of 37% (45% among films), against a bar of 15% and 90% for predicting no change", "least_change_taken_as_resolved": "57%"}, "Tauc gap": {"bar": "missed, with an error in a change of 23%, against a bar of 9% and 39% for predicting no change", "least_change_taken_as_resolved": "26%"}, "mean bond length": {"bar": "missed, with an error in a change of 2.7% among films, against a bar of 2% and 22% for predicting no change", "least_change_taken_as_resolved": "4%"}, "mean coordination number": {"bar": "missed, with an error in a change of 13% (15% among films), against a bar of 10% and 69% for predicting no change", "least_change_taken_as_resolved": "17%"}}}, "density_g_per_cm3": {"mean": 6.715, "standard_error": 0.039, "cells": 6}, "youngs_modulus_gpa": {"mean": 140.763, "standard_error": 6.528, "cells": 6}, "refractive_index": {"mean": 1.896, "standard_error": 0.007, "cells": 4}, "static_dielectric_constant": {"mean": 13.211, "standard_error": 0.484, "cells": 4}, "tauc_gap_ev": {"mean": 5.747, "standard_error": 0.065, "cells": 4}, "mean_coordination": {"mean": 5.462, "standard_error": 0.017, "cells": 6}, "mean_bond_length_angstrom": {"mean": 1.976, "standard_error": 0.004, "cells": 6}, "formation_energy_ev_per_atom": {"mean": -3.445, "standard_error": 0.006, "cells": 6}, "reuss_lower_bound_on_youngs_modulus_gpa": 122.885, "neighbours": {"Al": {"O": {"number": 4.657, "median_distance_angstrom": 1.816}}, "Hf": {"O": {"number": 6.391, "median_distance_angstrom": 2.112}}, "O": {"Al": {"number": 0.838, "median_distance_angstrom": 1.816}, "Hf": {"number": 1.807, "median_distance_angstrom": 2.112}, "Si": {"number": 0.332, "median_distance_angstrom": 1.635}}, "Si": {"O": {"number": 4.031, "median_distance_angstrom": 1.635}}}, "spectrum": {"note": "Near and below the gap it includes the defect states that so fast a quench leaves.", "photon_energy_ev": [4.7, 5.2, 5.7, 6.2, 6.7, 7.2, 7.7, 8.2, 8.7], "epsilon_2": [0.0, 0.0, 0.025, 0.226, 0.764, 1.783, 2.755, 3.495, 3.664]}, "notes_on_the_results": {"remarks": ["HSE06's highest filled and lowest empty levels at Γ, which may be a defect's, lie 5.44, 5.56, 5.89, 5.57 eV apart in the cells. It puts the six levels on each side of the gap 1.15 eV further apart, on average, than r²SCAN does.", "Tauc's line is fitted to the cells' mean r²SCAN spectrum of independent electrons, raised by that much, where α is 30,000 to 200,000 cm⁻¹. α first reaches 10,000 cm⁻¹ at 5.95 eV and 100,000 cm⁻¹ at 6.70 eV.", "The cells' own indices are 1.903, 1.908, 1.877, 1.896, and those cells' mean density is 6.695 g/cm³."]}, "run_times": ["melt and quench on the learned potential PET-MAD-S 1.6 (with VASP's single points, to correct its pressure), 6 runs (97 to 102 atoms): 6,352 to 9,138 s each on 4 vCPUs (AMD EPYC).", "r²SCAN+rVV10 relaxation in VASP, 6 runs (97 to 102 atoms): 208 to 1,040 s each on 16 vCPUs (AMD EPYC, Intel Xeon).", "r²SCAN response to a field in VASP, 4 runs (99 to 102 atoms): 1,426 to 2,015 s each on 16 vCPUs (AMD EPYC).", "r²SCAN+rVV10 force constants in VASP, 4 runs (99 to 102 atoms): 504 to 918 s each on 16 vCPUs (AMD EPYC).", "r²SCAN+rVV10 elastic constants in VASP, 6 runs (97 to 102 atoms): 820 to 1,168 s each on 16 vCPUs (AMD EPYC).", "HSE06 levels in VASP, 4 runs (99 to 102 atoms): 141 to 249 s each on 16 vCPUs (AMD EPYC, Intel Xeon).", "r²SCAN optical spectrum in VASP, 4 runs (99 to 102 atoms): 407 to 681 s each on 16 vCPUs (AMD EPYC)."]}